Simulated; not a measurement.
{"formula": "Zr6SnSb", "space_group": "Amm2", "property": "electric field gradients and quadrupole couplings", "method": {"name": "r²SCAN", "program": "dft", "known_error": "In our tests on 74 crystals, 83 quadrupole couplings of various elements lay typically 10% from the measured ones, and within 25% four times in five, though small ones can be far off."}, "notes": ["The gradients are for atoms at rest. Vzz is the tensor's principal value of largest size. A coupling is the size of eQVzz/h, for the isotope's tabulated quadrupole moment Q (Stone, IAEA, INDC(NDS)-0833, 2021). A site's number counts its element's sites in the structure's order.", "Spin–orbit coupling is left out, which can move the gradients at and beside Sn and Sb. In our tests it moved some heavy elements' by next to nothing, and Bi's in Bi₂Se₃ by over half."], "caution": "Some of these results are doubtful; see the notes after them.", "values": {"sites": {"Zr1": {"Vzz_1e21_V_per_m2": 1.85, "asymmetry": 0.4, "isotope": "91Zr", "quadrupole_coupling_size_MHz": 7.87, "highest_NQR_line_MHz": 2.29}, "Zr2": {"Vzz_1e21_V_per_m2": 5.83, "asymmetry": 0.17, "isotope": "91Zr", "quadrupole_coupling_size_MHz": 24.8, "highest_NQR_line_MHz": 7.4}, "Zr3": {"Vzz_1e21_V_per_m2": 5.48, "asymmetry": 0.33, "isotope": "91Zr", "quadrupole_coupling_size_MHz": 23.3, "highest_NQR_line_MHz": 6.85}, "Zr4": {"Vzz_1e21_V_per_m2": 8.44, "asymmetry": 0.07, "isotope": "91Zr", "quadrupole_coupling_size_MHz": 35.9, "highest_NQR_line_MHz": 10.8}, "Sn": {"Vzz_1e21_V_per_m2": 1.97, "asymmetry": 0.52}, "Sb": {"Vzz_1e21_V_per_m2": 3.42, "asymmetry": 0.15, "Vzz_axis": "along b", "isotope": "121Sb", "quadrupole_coupling_size_MHz": 44.9, "highest_NQR_line_MHz": 13.4}}}, "structure": {"cell": {"a": 5.156, "b": 6.719, "c": 10.27}, "sites": [["Zr", "2a", 0, 0, 0], ["Zr", "2b", 0.5, 0, 0.2601], ["Zr", "4d", 0, 0.227, 0.7288], ["Zr", "4e", 0.5, 0.2282, 0.5316], ["Sn", "2a", 0, 0, 0.4617], ["Sb", "2b", 0.5, 0, 0.7981]], "relaxed_in": "r²SCAN", "starting_structure": "a calculated one from the Alexandria database"}, "ground_state": {"method": "r²SCAN", "program": "dft", "energy_above_hull_meV_per_atom": 55, "magnetic_order": "none"}, "notes_on_the_results": {"notes": ["By Löwdin's projections, Sb's p orbital along the axis of Vzz holds 1.23 electrons, and the two across it 1.24 each on average. These counts move charge from anions to cations, so they compare only between sites with like neighbours, and to about 0.03 electron. In our tests an imbalance of under 0.2 electron followed the gradient poorly.", "At Zr1, Zr2, Zr3, Zr4 and Sn, a coarser mesh of k-points may change the gradient by up to a quarter, or by 0.04 × 10²¹ V/m² where it is small."]}, "run_times": {"this_property": ["r²SCAN single point with electric field gradients, 2 runs (8 atoms): 17 s (1,280 k-points) and 32 s (2,112 k-points) on 16 vCPUs (AMD EPYC).", "r²SCAN single point (8 atoms, 512 k-points): 43 s on 4 vCPUs (AMD EPYC).", "Together these used 16 vCPU-minutes."]}}